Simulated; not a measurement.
{"formula": "Y3MgPt12", "space_group": "P4/mmm", "property": "plasma frequency and Fermi velocity", "method": {"name": "r²SCAN", "program": "The DFT code and BoltzTraP2 26.3.1", "known_error": "In our tests on 28 metals, its plasma frequencies missed the measured ones by 13% in the median and were mostly too high, most of all in the magnets Fe and FeSn, at 1.7 and 2.6 times the measured."}, "notes": ["BoltzTraP2 interpolated the bands from 1309 irreducible k-points. The sums over the Fermi surface are at 300 K, without spin–orbit coupling. The plasma frequency is Drude's, unscreened. All electrons are taken to have one mean free path λ, which isn't calculated. Correlations that make electrons heavier are left out."], "values": {"plasma_frequency_eV": 4.17, "rms_fermi_velocity_1e5_m_per_s": 3.76, "resistivity_times_mean_free_path_1e-16_ohm_m2": 11.9, "lowest_plasma_frequency_eV": 3.15, "highest_plasma_frequency_eV": 4.59, "resistivity_times_mean_free_path_along_best_axis_1e-16_ohm_m2": 10.1, "resistivity_times_mean_free_path_along_worst_axis_1e-16_ohm_m2": 19.2}, "structure": {"cell": {"a": 4.061, "c": 16.19}, "sites": [["Y", "1a", 0, 0, 0], ["Y", "2g", 0, 0, 0.2559], ["Mg", "1b", 0, 0, 0.5], ["Pt", "1c", 0.5, 0.5, 0], ["Pt", "1d", 0.5, 0.5, 0.5], ["Pt", "2h", 0.5, 0.5, 0.2557], ["Pt", "4i", 0, 0.5, 0.1279], ["Pt", "4i", 0, 0.5, 0.3841]], "relaxed_in": "r²SCAN", "starting_structure": "a calculated one from the Alexandria database"}, "ground_state": {"method": "r²SCAN", "program": "dft", "energy_above_hull_meV_per_atom": 7, "magnetic_order": "none"}, "notes_on_the_results": {"notes": ["The plasma frequency is 4.59 eV in the ab plane and 3.15 along c, with a root mean square of 4.17. On their own k-mesh, these sums have 0.79 states per eV and atom at the Fermi level.", "The resistivity times λ is 10.1 × 10⁻¹⁶ Ω m² in the ab plane and 19.2 along c, with a harmonic mean of 11.9."]}, "run_times": {"this_property": ["r²SCAN single point with band energies, 10 runs (16 atoms, 196 k-points): from 9 s (bands at 40 k-points) to 63 s (bands at 655 k-points) on 16 vCPUs, summing to 5.0 min.", "BoltzTraP2, band interpolation and Boltzmann transport, 5 runs (16 atoms, 12 bands): from 4 s (40 irreducible k-points) to 16 s (1,309 irreducible k-points) on 4 vCPUs (AMD EPYC), summing to 38 s.", "Together these used 82 vCPU-minutes."]}}